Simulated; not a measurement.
{"formula": "La2Co3ZnGe4", "space_group": "P-4m2", "property": "magnetic ground state among collinear orders", "method": {"name": "r²SCAN", "program": "dft", "known_error": "On metals of V to Ni other than oxides and halides in our tests, it told rightly whether a magnet has a net moment or is an antiferromagnet in 82 of 96, made strong magnets' net moments 14% too large on average, and gave moments to 13 of 22 that have no magnetic order. Its competing phases and elements may have used any of our builds. Put on one zero, their energies agreed within 0.13 meV per atom in nine of ten, but about one magnetic run in fifty ended in another state."}, "notes": ["The moments are spins alone, and a site's is that within a sphere whose radius is about 0.4 of its atom's shortest bond.", "A label such as Co1 counts that element's sites, in the structure's order.", "r²SCAN puts the magnetic metals Cr, Fe and Co too low in energy beside many of their compounds, so one that has been made can seem unstable, most of all where that element is among its competing phases.", "Plain r²SCAN's moments in the antiferromagnetic metals that we tested were about right where the measured ones are large, but 1 to 2 μB too high where those are about 2 μB or less. Plain r²SCAN also gives moments, small or large, to many metals that have no magnetic order."], "caution": "Some of these results are doubtful; see the notes after them.", "structure": {"cell": {"a": 4.214, "c": 9.966}, "sites": [["La", "2g", 0, 0.5, 0.258], ["Co", "1a", 0, 0, 0], ["Co", "2g", 0, 0.5, 0.6147], ["Zn", "1b", 0.5, 0.5, 0], ["Ge", "1c", 0.5, 0.5, 0.5], ["Ge", "1d", 0, 0, 0.5], ["Ge", "2g", 0, 0.5, 0.8532]], "relaxed_in": "r²SCAN", "starting_structure": "a calculated one from the Alexandria database"}, "values": {"magnetic_order": "antiferromagnetic", "kind_of_order_is_decided_in_this_method": true, "net_moment_μB_per_formula_unit": 0.0, "site_moments_μB": {"Co1": [1.81, -1.81]}, "list_of_orders": [{"order": "the ground state's order (spins opposed in all of the Co1–Co1 pairs at 4.21 Å and all at 9.97 Å)", "energy_meV_per_magnetic_atom": -15.7}, {"order": "spins opposed in none of the Co1–Co1 pairs at 4.21 Å and all at 9.97 Å", "energy_meV_per_magnetic_atom": -7.6}, {"order": "parallel spins", "energy_meV_per_magnetic_atom": 0}, {"order": "spins opposed in half of the Co1–Co1 pairs at 4.21 Å and none at 9.97 Å", "energy_meV_per_magnetic_atom": 14.7}]}, "ground_state": {"method": "r²SCAN", "program": "dft", "energy_above_hull_meV_per_atom": 49}, "notes_on_the_results": {"notes": ["By their coarse meshes of k-points, the list's energies can be several meV off.", "Spins are opposed in all of the Co1–Co1 pairs at 4.21 Å and in none at 5.96 Å. The spins form alternating (111) layers, 2.9 Å apart.", "This is the lowest state found from seven collinear starts. The list's distances and energies, per magnetic atom, are from rougher runs with fewer k-points, on the structure relaxed from parallel spins. With the full k-points, and relaxed only where that promised a gain, this state lies 13.8 meV per magnetic atom below parallel spins. Relaxing this order promised next to no gain, so its structure is the one to which the parallel start relaxed. The list leaves out further states, from +15.6 up. The atoms that count as magnetic here are 1/3 of the Co."]}}